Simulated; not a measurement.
{"formula": "InPO4", "space_group": "Cmcm", "property": "lattice thermal conductivity", "of": {"temperature_K": 300}, "method": {"name": "the phonons' Boltzmann equation with three-phonon, four-phonon and isotope scattering, and wave-like tunnelling between branches, on forces from r²SCAN", "program": "The DFT code, phono3py 4.13 and FourPhonon 1.3, with our own scripts for the force constants", "known_error": "In our test of r²SCAN near 300 K on 44 crystals that are bonded in three dimensions, it lay typically 13% above single crystals' measured values and 50% above polycrystals', and one in ten was off by a factor of 2."}, "notes": ["The crystal is taken as perfectly ordered, and any mixing of its elements on one kind of site, as in a solid solution, would usually lower the conductivity, and greatly if their masses differ widely.", "The conductivity is a mean over directions, for the perfect lattice as it is at 0 K, whether or not that survives to this temperature.", "The force constants were fitted to the forces in 118 randomly displaced supercells, with Born charges found by perturbation theory with r²SCAN.", "The strongest bonds set the cubic forces' share, which says little of a loosely held atom.", "The carriers' medians are weighted by the heat that each mode carries, and that of the free path needn't be the product of the other two. These medians follow whichever modes still carry the heat, so more scattering can raise them.", "Branches are counted from the lowest at each wavevector.", "The phonons' mesh has 630 wavevectors, and a listed mode's share of the heat is that of all its equivalent wavevectors together. The modes nearest Γ also stand for the longer waves that the mesh misses, so their shares, and those of the lowest frequencies, depend on the mesh.", "Tunnelling between branches is in the conductivity, and is left out of the shares of the heat and of the medians.", "The grains' walls are taken to scatter every phonon. The values by axis within one grain have the bulk crystal's tunnelling.", "Wavevectors q are in the reciprocal axes of the conventional cell. After ≡ comes the shortest equivalent one.", "The remaining notes are on the crystal's structure and ground state.", "The gap in r²SCAN is typically 20 to 30% too narrow, by our tests."], "structure": {"cell": {"a": 5.334, "b": 8.029, "c": 6.813}, "sites": [["In", "4a", 0, 0, 0], ["P", "4c", 0, 0.3528, 0.25], ["O", "8f", 0, 0.2537, 0.0609], ["O", "8g", 0.239, 0.4666, 0.25]], "relaxed_in": "r²SCAN", "starting_structure": "a measured one from the Crystallography Open Database"}, "values": {"conductivity_W_per_m_K": 10, "conductivity_by_axis_W_per_m_K": {"a": 14, "b": 7.6, "c": 9.4}, "isotopically_pure_conductivity_W_per_m_K": 10, "conductivity_in_100_nm_grains_W_per_m_K": 6.0, "conductivity_by_axis_within_one_100_nm_grain_W_per_m_K": {"a": 8.3, "b": 3.9, "c": 5.8}, "frequency_below_which_heat_is_carried_in_100_nm_grains_cm-1": {"50%": 92, "90%": 217}, "percent_of_heat_by_the_lowest_three_branches_in_100_nm_grains": 59, "lattice_thermal_diffusivity_mm2_per_s": 4.6, "isochoric_heat_capacity_MJ_per_m3_K": 2.25, "heat_carriers": {"median_free_path_nm": 53, "median_speed_km_per_s": 3.2, "median_lifetime_ps": 16, "percent_of_heat_capacity_that_carries_half_the_heat": 0.91}, "frequency_below_which_heat_is_carried_cm-1": {"50%": 64, "90%": 165}, "percent_of_heat_by_frequency_cm-1": {"0 to 25": 4, "25 to 50": 29, "50 to 75": 25, "75 to 100": 14, "100 to 125": 9, "125 to 150": 6, "150 to 175": 3, "175 to 200": 2, "200 to 225": 2, "225 to 250": 1, "over 250": 4}, "percent_of_heat_by_branch": {"1": 25, "2": 24, "3": 25, "4": 7, "5": 5, "6": 3, "7 to 36": 11}, "modes_that_carry_the_most_heat": [{"branch": 3, "at": "q = (1/9, 0, 0)", "equivalent_wavevectors": 2, "frequency_cm-1": 51, "speed_km_per_s": 7.1, "lifetime_ps": 47, "percent_of_heat": 3.5}, {"branch": 3, "at": "q = (1/9, 1/5, 0)", "equivalent_wavevectors": 4, "frequency_cm-1": 64, "speed_km_per_s": 6.2, "lifetime_ps": 30, "percent_of_heat": 3.3}, {"branch": 3, "at": "q = (0, 1/5, 0)", "equivalent_wavevectors": 2, "frequency_cm-1": 44, "speed_km_per_s": 5.2, "lifetime_ps": 64, "percent_of_heat": 3.3}, {"branch": 2, "at": "q = (1/9, 0, 1/7)", "equivalent_wavevectors": 4, "frequency_cm-1": 34, "speed_km_per_s": 3.4, "lifetime_ps": 110, "percent_of_heat": 3.3}, {"branch": 1, "at": "q = (1/9, 0, 0)", "equivalent_wavevectors": 2, "frequency_cm-1": 21, "speed_km_per_s": 3.1, "lifetime_ps": 200, "percent_of_heat": 2.8}, {"branch": 3, "at": "q = (0, 0, 1/7)", "equivalent_wavevectors": 2, "frequency_cm-1": 41, "speed_km_per_s": 5.8, "lifetime_ps": 54, "percent_of_heat": 2.7}, {"branch": 1, "at": "q = (1/9, 1/5, 0)", "equivalent_wavevectors": 4, "frequency_cm-1": 37, "speed_km_per_s": 3.3, "lifetime_ps": 81, "percent_of_heat": 2.5}, {"branch": 2, "at": "q = (1/9, 1/5, 1/7)", "equivalent_wavevectors": 8, "frequency_cm-1": 45, "speed_km_per_s": 3.3, "lifetime_ps": 43, "percent_of_heat": 2.4}], "heat_capacity_weighted_anharmonic_linewidth_percent_of_frequency": 1.7, "cubic_forces_at_classical_thermal_displacements_percent_of_harmonic": 12, "four_phonon_percent_of_heat_carrying_phonons_scattering": 6, "tunnelling_percent_of_conductivity": 2}, "ground_state": {"method": "r²SCAN", "program": "dft", "energy_above_hull_meV_per_atom": 0, "magnetic_order": "none"}, "notes_on_the_results": {"notes": ["The conductivity would be 7% higher without four-phonon scattering, and unchanged in the relaxation-time approximation.", "Our own correction for the longest sound waves, which phono3py's mesh samples poorly, gives 15% of the conductivity.", "Tunnelling isn't calculated again for the mean values without four-phonon scattering, with one isotope of each element and in grains, but is held at 0.22 W/(m K).", "By the fitted force constants, the lowest optical mode at Γ is 91 cm⁻¹, moving the atoms mostly along a, with 91% of its kinetic energy on In; and the lowest mode of the waves that double the cell, at the zone-boundary point q = (1, 0, 0) ≡ (0, 1, 0), is 62 cm⁻¹, with 80% of its kinetic energy on In and 16% on O.", "A separate calculation of its harmonic spectrum, by frozen waves, found no imaginary mode at its own wavevectors."]}, "run_times": {"this_property": ["Drawing of randomly displaced supercells: 2 s on 4 vCPUs (AMD EPYC).", "r²SCAN single point, 110 runs: from 9 s (36 atoms, 6 k-points) to 23 s (60 atoms, 6 k-points) on 4 vCPUs (AMD EPYC), summing to 29 min.", "r²SCAN single point, 12 runs: from 8 s to 19 s (both of those: 48 atoms, 12 k-points) on 16 vCPUs, summing to 2.2 min.", "r²SCAN DFPT permittivity and Born charges with their ground state (12 atoms, 60 k-points, further k-points of its own for the field's response): 13 s on 16 vCPUs (AMD EPYC).", "phono3py and FourPhonon, phonon Boltzmann transport with three-phonon scattering and randomly sampled four-phonon processes, after a fit of force constants to given forces (12 atoms, 630 three-phonon q-points): 3.4 min on 16 vCPUs (AMD EPYC).", "Together these used 3.5 vCPU-hours."]}}